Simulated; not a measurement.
{"formula": "NaLuAs2O7", "space_group": "C2", "property": "refractive index and optical absorption", "method": {"name": "r²SCAN by independent particles, moved to HSE06's gap, without excitons, local fields, phonons or spin–orbit coupling", "program": "dft", "known_error": "In our tests on 54 crystals with direct gaps over 1.2 eV, it missed the refractive index measured below the gap by 3% on average, while Abbe numbers were about a quarter too high, and absorption near the edge was often only half the measured."}, "notes": ["r²SCAN puts lutetium's filled 4f level too high, so it may form the valence top here or mix into it, where a real crystal's doesn't.", "The remaining notes are on the crystal's structure and ground state.", "The gap in r²SCAN is typically 20 to 30% too narrow, by our tests."], "structure": {"cell": {"a": 7.07, "b": 9.025, "c": 4.923, "beta": 102.11}, "sites": [["Na", "2a", 0, 0, 0], ["Lu", "2a", 0, 0.6154, 0], ["As", "4c", 0.213, 0.2869, 0.4144], ["O", "2b", 0, 0.2188, 0.5], ["O", "4c", 0.1268, 0.7981, 0.2852], ["O", "4c", 0.1761, 0.4493, 0.2528], ["O", "4c", 0.2444, 0.6507, 0.7949]], "relaxed_in": "r²SCAN", "starting_structure": "a calculated one from the Open Quantum Materials Database"}, "values": {"refractive_index_at_long_wavelengths": 1.7, "electronic_permittivity": 2.89, "refractive_index_at_589_nm": 1.72, "refractive_index_at_589_nm_by_polarisation": {"at 23° from a": 1.71, "at 35° from c": 1.72, "along b": 1.73}, "birefringence_at_long_wavelengths": 0.022, "birefringence_at_589_nm": 0.021, "abbe_number": 53, "onset_of_direct_absorption_at_1_per_μm_eV": 5.82, "onset_above_band_gap_eV": 0.14, "onset_of_direct_absorption_at_10_per_μm_eV": 6.75, "direct_absorption_at_589_nm_per_μm": 0, "efficiency_of_an_ideal_solar_cell_0.5_μm_thick_by_direct_absorption_percent": 0.0}, "ground_state": {"method": "r²SCAN", "program": "dft", "energy_above_hull_meV_per_atom": 5, "magnetic_order": "none"}, "notes_on_the_results": {"notes": ["Every transition is moved up by 1.32 eV, which makes the least direct gap 5.73 eV, as in HSE06. The band gap in HSE06 is 5.68 eV, and without phonons nothing is absorbed between the two.", "The transition across r²SCAN's least direct gap, at Γ, is allowed: its Kane energy 2|p|²/m is 1.24 eV, as a mean over polarisations.", "Some polarisation reaches 1 per μm at 5.75 eV, and at 5.95 eV all of them do, a spread of 0.20 eV. The first polarisation lies at 26° from c and the last at 49° from a, 80° apart.", "Up to 13 eV, the mean ε₂, smoothed by 0.1 eV, has peaks of 3.7 at 9.5 eV, 3.4 at 10.1 eV and 3.4 at 11.9 eV.", "The onsets share the error of HSE06's gap. In our tests on crystals other than halides to which it gave 4 to 6 eV, HSE06 missed 14 measured band gaps by 0.4 eV on average, nearly always too narrow, and 28 edges of absorption by as much, either way."]}, "run_times": {"this_property": ["HSE06 single point with band energies (11 atoms, 36 k-points, bands at 4 k-points): 23 s on 16 vCPUs (Intel Xeon).", "r²SCAN single point with independent-particle optics (11 atoms, 120 k-points, 60-point k-mesh for the optics, 92 bands, k·p interpolation between the k-points): 49 s on 4 vCPUs (Intel Xeon).", "r²SCAN single point with independent-particle optics (11 atoms, 120 k-points, 1 k-point for the optics, 25 empty bands): 29 s on 4 vCPUs (Intel Xeon).", "Together these used 11 vCPU-minutes."]}}